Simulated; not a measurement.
{"formula": "BeO", "space_group": "P6_3mc", "property": "the optical frequencies, with the atoms that move in each", "method": {"name": "lattice dynamics at Γ, starting from the crystal as relaxed in r²SCANh", "program": "our DFT code", "run_in": "r²SCANh", "as_run": ["Our DFT code calculated the vibrations at Γ by perturbation theory in r²SCANh, for the relaxed crystal."], "in_general": "The harmonic frequencies at the zone centre of the primitive cell are calculated in the ground state's own method and magnetic order, for a metal or an insulator. They leave out the longitudinal shift, anharmonicity and the rest of the zone, so they can't show that a crystal is stable. Against 15 or more crystals' measurements, r²SCAN's and HSE06's highest frequency was typically 2 or 3% off, more if soft. Our DFT code gives the force constants, or VASP the forces on displaced atoms, from which our own scripts take them. The scripts impose the crystal's symmetry and the acoustic sum rule, and find the modes."}, "notes": ["Our DFT code calculated the vibrations at Γ by perturbation theory in r²SCANh, for the relaxed crystal."], "structure": {"cell": {"a": 2.684, "c": 4.359}, "sites": [["Be", "2b", "1/3", "2/3", 0], ["O", "2b", "1/3", "2/3", 0.3778]], "relaxed_in": "r²SCANh", "starting_structure": "a measured one from the Crystallography Open Database"}, "values": {"lowest_optical_vibration_at_Γ_in_cm⁻¹": 343, "highest_vibration_at_Γ_without_the_longitudinal_shift_in_cm⁻¹": 906}, "notes_on_the_results": {"notes": ["Optical vibrations at Γ in cm⁻¹, each with the element that has the largest share of its kinetic energy: 343 (×2, 67% O), 703 (64% Be), 704 (×2, 67% Be), 731 (93% O), 745 (×2, 64% Be), 906 (93% Be). In a polar crystal these are the transverse frequencies.", "Each element's frequency in cm⁻¹, if one of its atoms moved in every primitive cell, all in step, with the other atoms held, as a root mean square over sites and directions: Be 655 and O 519. That leaves out the forces between an atom and its own copies, the nearest 2.7 Å away, so an atom that moved alone could be far faster. The root mean square of all the frequencies at Γ, with the three acoustic ones as zero, is 591 cm⁻¹."]}, "run_times": {"this_calculation": ["Our DFT code, r²SCANh DFPT Γ-point phonons with their ground state (4 atoms, 486 k-points): 1.9 min on 16 vCPUs (Intel Xeon)."]}}